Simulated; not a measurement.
{"formula": "Rb2TeI6", "space_group": "P4/mnc", "property": "refractive index and optical absorption", "method": {"name": "r²SCAN with spin–orbit coupling, by independent particles, with the shift that would give HSE06's gap without the coupling, and without excitons, local fields or phonons", "program": "dft", "known_error": "In our tests it missed 15 measured gaps of compounds of Tl, Pb or Bi by 0.4 eV on average, mostly too low, and eight refractive indices were 4% too high."}, "notes": ["Each transition is smeared by 0.1 eV, which limits how well an onset is placed.", "The onsets share the error of HSE06's gap. In our tests on 150 semiconductors to which it gave 1 to 4 eV, HSE06 missed the measured gap by 0.3 eV on average, and was up to about 1 eV too narrow in ionic ones.", "The remaining notes are on the crystal's structure and ground state.", "The gap of a halide in r²SCAN+rVV10 is typically 25 to 35% too narrow, by our tests.", "With spin–orbit coupling a gap in r²SCAN+rVV10 is usually too narrow, so it needn't be nearer the real one than the gap without."], "caution": "The crystal's structure or ground state is in some doubt; see the notes after the results.", "structure": {"cell": {"a": 7.939, "c": 12.162}, "sites": [["Rb", "4d", 0, 0.5, 0.25], ["Te", "2a", 0, 0, 0], ["I", "4e", 0, 0, 0.2432], ["I", "8h", 0.2051, 0.3095, 0]], "relaxed_in": "r²SCAN+rVV10", "starting_structure": "a calculated one from the Materials Project"}, "values": {"refractive_index_at_long_wavelengths": 2.55, "electronic_permittivity": 6.52, "refractive_index_at_589_nm": 3.62, "refractive_index_at_589_nm_by_polarisation": {"across c": 3.72, "along c": 3.41}, "birefringence_at_long_wavelengths": 0.073, "birefringence_at_589_nm": 0.313, "abbe_number": null, "onset_of_direct_absorption_at_1_per_μm_eV": 2.03, "onset_above_band_gap_eV": 0.25, "onset_of_direct_absorption_at_10_per_μm_eV": 2.16, "direct_absorption_at_589_nm_per_μm": 5.9, "efficiency_of_an_ideal_solar_cell_0.5_μm_thick_by_direct_absorption_percent": 18.7}, "ground_state": {"method": "r²SCAN+rVV10", "program": "dft", "energy_above_hull_meV_per_atom": 0, "magnetic_order": "none"}, "notes_on_the_results": {"notes": ["Every transition is moved up by 0.39 eV, which without the coupling would make the least direct gap 2.32 eV, as in HSE06. The coupling narrows r²SCAN's least direct gap by 0.28 eV, to 1.65 eV, which the shift makes 2.03 eV. It narrows r²SCAN's band gap by 0.19 eV, and the same change turns the 1.97 eV in HSE06 into 1.78 eV.", "Up to 9 eV, the mean ε₂, smoothed by 0.1 eV, has peaks of 8.0 at 2.4 eV, 11 at 3.2 eV, 1.2 at 5.4 eV and 6.1 at 7.3 eV.", "Light of 589 nm lies above the direct gap, so the index there is the real part of a complex one, which we haven't tested and which can change fast with the wavelength. The mean index doesn't rise from 656 nm to 486, where it is 3.15 and 2.77, so it has no Abbe number.", "Sunlight (AM1.5G) offers 20.1 mA/cm² above the band gap of 1.78 eV, of which a film 500 nm thick on a mirror, with no reflection at its front, absorbs 13.8 by direct transitions. With only the radiative loss of a perfect absorber with that gap, a film's efficiency would be 18.7%.", "Without the coupling, by the same functional and shift, absorption would reach 1 per μm at 2.32 eV, which is 0.35 eV above its band gap of 1.97 eV; the index at 589 nm would be 3.14; a film's efficiency would be 13.2%.", "The remaining notes are on the crystal's structure and ground state.", "The ground state's band edges weren't searched for again with spin–orbit coupling, so its gap with that may be too wide."]}, "run_times": {"this_property": ["r²SCAN single point, 2 runs (18 atoms): 15 s (18 k-points) and 23 s (75 k-points) on 4 vCPUs (AMD EPYC).", "r²SCAN single point with band energies, 2 runs (18 atoms, 18 k-points): 12 s (bands at 17 k-points) and 12 s (bands at 18 k-points) on 16 vCPUs (AMD EPYC).", "HSE06 single point with band energies (18 atoms, 18 k-points, bands at 5 k-points): 47 s on 32 vCPUs (AMD EPYC).", "r²SCAN+SOC single point with band energies (18 atoms, 18 k-points, with a search for the band edges over many further k-points): 24 s on 16 vCPUs (AMD EPYC).", "r²SCAN+SOC single point with independent-particle optics (18 atoms, 32 k-points, 864-point k-mesh for the optics, 526 bands): 15 min on 16 vCPUs (AMD EPYC).", "r²SCAN single point with independent-particle optics (18 atoms, 32 k-points, 864-point k-mesh for the optics, 263 bands): 1.7 min on 16 vCPUs (AMD EPYC).", "r²SCAN single point with independent-particle optics (18 atoms, 36 k-points, 18-point k-mesh for the optics, 263 bands, k·p interpolation between the k-points): 2.0 min on 4 vCPUs (AMD EPYC).", "Together these used 5.4 vCPU-hours."]}}